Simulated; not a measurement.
{"property": "migration barrier, by several methods", "host": "ZnSe", "host_structure": "zinc-blende", "defect": "interstitial B", "charge": 1, "unpaired_electrons": 0, "definition": "The highest point of the lowest path that was found on which the guest can travel without end in at least one direction, counted from the defect's lowest form (a form is a relaxed local minimum), at a fixed charge and spin. As for diffusion in equilibrium, the path needn't pass through that form, though a guest that starts there has to get out of it first. The guest may take a host atom's site while that atom stays beside it (within 3.3 Å for the lowest form, unless the path has a lower one, and about 4.7 Å on the way, or 0.3 Å more in the larger cell). It leaves out the energy to form the defect, and any trapping at others. That path is r²SCAN's, for travel in all three dimensions. A rough first look in r²SCAN tried the charges +3, +1 and −1. This one was taken as the lowest of those over part of the gap. It needn't be the stable one at a given Fermi level.", "in_every_method": "The structures are r²SCAN's, in fixed supercells on the host's r²SCAN lattice, and the other methods' values are at those. A method shares the doubts of those that it builds on. There is no zero-point, thermal or spin–orbit term, and the two functionals have no added dispersion term. The values are for supercells with no spin polarisation, and a state with opposite moments on two parts of the defect can be lower. A charged cell has a uniform background, and no correction, which would nearly cancel in a barrier.", "check_against_measurements": "Only the two functionals were set against measurements of anything like this defect. The search can miss a lower form or path, which no later method would mend, and a measured barrier can include trapping or be along a harder direction.", "methods": [{"method": "r²SCAN", "program": "dft", "how": "Plane-wave PAW DFT, on the host's r²SCAN lattice, with the supercell fixed and all atoms free. Forms were relaxed from many starts and joined by climbing-image elastic bands, in r²SCAN at 420 eV, in 64 sites with 2×2×2 k-points. The search then went on from its low forms and hops in 128 sites with one mean-value k-point. In all it took 106 relaxations and 62 bands in r²SCAN. r²SCAN's barrier is from single points on the deciding structures, at 520 eV with 2×2×2 k-points. Those runs were made earlier, and aren't among the times below.", "known_error": "It missed 10 loosely measured barriers of interstitials, most in nitrides, by 0.43 eV on average (at worst 1.15 too low).", "barrier_eV": 0.58}, {"method": "HSE06", "program": "dft", "how": "r²SCAN's value, plus the change from r²SCAN to HSE06 in self-consistent single points, in 64 sites at 520 eV with 2×2×2 k-points.", "known_error": "With its own structures it did about as well as r²SCAN on those.", "barrier_eV": 0.79}, {"method": "RPA+ on r²SCAN's orbitals", "program": "dft", "how": "r²SCAN's value, plus the change from r²SCAN to exact exchange with random-phase correlation and a local short-range correction, evaluated once on r²SCAN's orbitals. That is for the whole cell of 64 sites at 500 eV, without the cores' correlation, at the one k-point (½, ½, 0).", "known_error": "It wasn't checked on this sort of defect, and was no nearer than r²SCAN to other guests' measured barriers. Another k-point moved its change by up to 0.24 eV in a test with a small gap, and by 0.03 or less in four others.", "barrier_eV": 0.59, "each_run_with_its_scf": ["34.4 minutes on 32 vCPUs, with 25 GiB", "35.3 minutes on 32 vCPUs, with 25 GiB"]}, {"method": "RPA+ on HSE06's orbitals", "program": "dft", "how": "HSE06's value, plus the change from HSE06 to exact exchange with random-phase correlation and a local short-range correction, evaluated once on HSE06's orbitals. That is for the whole cell of 64 sites at 500 eV, without the cores' correlation, at the one k-point (½, ½, 0).", "known_error": "It wasn't checked on this sort of defect, and was no nearer than r²SCAN to other guests' measured barriers. Other k-points moved its change by up to 0.05 eV in five hops in Si and Ge.", "barrier_eV": 0.58, "each_run_with_its_scf": ["41.8 minutes on 32 vCPUs, with 32 GiB", "40.4 minutes on 32 vCPUs, with 33 GiB"]}, {"method": "CCSD(T) embedded in RPA+", "program": "dft", "how": "The value in RPA+ on HSE06's orbitals, plus the change when coupled cluster with singles, doubles and perturbative triples replaces it for a region around the defect, in the same cell and at the same k-point. It keeps about 8 to 11 virtual natural orbitals for each occupied one, with an MP2 correction for more. The rest of the crystal stays in RPA+.", "known_error": "It wasn't checked on this sort of defect, and was no nearer than r²SCAN to other guests' measured barriers. A larger region or more virtual orbitals moved it by up to 0.03 eV in five simple closed-shell hops.", "why_null": "It wasn't run, since a region of whole shells, with all the nearest neighbours of the atoms that change, would have over about 48 occupied orbitals, the limit that was set for these machines' memory.", "barrier_eV": null}], "structures": {"about": "r²SCAN's places in the smaller cell, in Å, of the atoms near the change, at the minimum and then at the saddle, where like atoms are paired by nearness. The saddle needn't lie beside the minimum, so the arrows needn't show a single hop, and an atom's periodic image may be nearer to the guest than the place that is shown.", "unit_cell_ang": [[5.666, 0.0, 0.0], [0.0, 5.666, 0.0], [0.0, 0.0, 5.666]], "supercell_ang": [[0.0, -11.332, 0.0], [-11.332, 0.0, 0.0], [0.0, 0.0, -11.332]], "atoms": ["B 0.00 0.00 0.00 → -0.28 -0.84 0.58", "Zn 1.11 -1.11 -1.11 → 0.25 -0.31 -1.20", "Se -1.12 -1.40 1.12 → -1.35 -1.90 1.68", "Se 2.38 -2.38 -2.38 → 1.90 -1.78 -1.99", "Se -1.12 1.12 -1.40 → -1.22 1.34 -1.99", "Se 1.41 1.12 1.12 → 1.50 0.94 1.19", "Zn 3.33 -0.28 -3.32 → 3.26 -0.21 -3.25", "Zn -2.61 -0.16 2.62 → -2.75 -0.08 2.81", "Zn 0.28 -3.32 -3.32 → 0.29 -3.17 -3.21", "Zn 3.33 -3.32 -0.27 → 3.13 -3.08 -0.29", "Zn -2.51 -3.01 -0.29 → -2.62 -3.17 -0.28", "Zn 0.29 -3.01 2.52 → 0.48 -3.30 2.81"]}, "run_times": ["r²SCAN single point, in the DFT code, 2 runs (65 atoms): 37 to 38 s each on 16 vCPUs (AMD EPYC).", "HSE06 single point, in the DFT code, 2 runs (65 atoms): 187 to 199 s each on 16 vCPUs (AMD EPYC).", "RPA+ single point on r²SCAN's orbitals, in the DFT code, 2 runs (65 atoms): 2,064 to 2,118 s each on 32 vCPUs (AMD EPYC).", "RPA+ single point on HSE06's orbitals, in the DFT code, 2 runs (65 atoms): 2,427 to 2,509 s each on 32 vCPUs (AMD EPYC)."]}